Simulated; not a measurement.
{"formula": "NbWFe4", "space_group": "F-43m", "property": "orbital make-up of the electronic states", "method": {"name": "r²SCAN, with Löwdin's projections of the states", "program": "our DFT code", "known_error": "In our tests on 61 crystals, our DFT code and VASP agreed within 0.05 eV on a centre and 1 point on a share nine times in ten, but another choice of orbitals often changes a share by 10 to 60% of itself, and typically moves a centre by 0.1 eV, or by 0.3 for an early metal's d and 0.7 for a metal's p."}, "notes": ["Our DFT code projects the states on free atoms' orbitals, made orthogonal by Löwdin's method, and our own script averages over energy, so counts and shares are approximate.", "A shell's centre is the mean energy of the middle 80% of its filled states, over all its element's atoms, and its marks are the means around their 10% and 90% points. Its count includes its share of the bonds, so a formally empty shell has one too.", "Energies are from the Fermi level, and states are counted down to −12 eV, or −17 for Nb 4d and W 5d. A shell may have gaps between its marks, so its centre is a mean and needn't be a level. Weight in a distant band can pull a mark far out, and the centre too.", "Densities of states are of both spins, and are converged to about 5%, except beside narrow peaks and in dips. Those at the Fermi level are averaged over about 0.1 eV, so beside a steep edge they take in its tail.", "The rest of the states lies in shells that aren't named, such as most elements' outer s, or in no orbital, as between the atoms. Most metals' empty p shells aren't projected on, so their neighbours' counts and shares take in part of that weight.", "These states are calculated without spin–orbit coupling, which would split W 5d.", "The remaining notes are on the crystal's structure and ground state.", "r²SCAN puts the magnetic metals Cr, Fe and Co too low in energy beside many of their compounds, so one that has been made can seem unstable, most of all where that element is among its competing phases.", "r²SCAN can give a metal moments that are too large, or that the real one lacks, and can choose the wrong order."], "values": {"filled_shells": {"Nb 4d": {"electrons_per_atom": 4.4, "centre_eV": -2.45, "lower_mark_eV": -5.0, "upper_mark_eV": -0.5}, "W 5d": {"electrons_per_atom": 5.1, "centre_eV": -2.32, "lower_mark_eV": -4.7, "upper_mark_eV": -0.5}, "Fe 3d": {"electrons_per_atom": 6.7, "centre_eV": -2.73, "lower_mark_eV": -4.7, "upper_mark_eV": -1.0}}, "states_at_the_fermi_level_per_eV_per_atom": 0.59, "mean_states_per_eV_per_atom_in_ranges_from_the_fermi_level": {"−1.5 to 0 eV": 1.1, "−0.3 to 0 eV": 0.6, "0 to 0.3 eV": 0.77, "0 to 1.5 eV": 0.82}, "shares_at_the_fermi_level_percent": {"Fe 3d": 55, "Nb 4d": 19, "W 5d": 17, "the rest": 8}, "states_at_the_fermi_level_per_eV_per_atom_of_its_element": {"Nb 4d": 0.68, "W 5d": 0.61, "Fe 3d": 0.49}}, "structure": {"cell": {"a": 6.824}, "sites": [["Nb", "4a", 0, 0, 0], ["W", "4c", 0.25, 0.25, 0.25], ["Fe", "16e", 0.6247, 0.6247, 0.6247]], "relaxed_in": "r²SCAN", "starting_structure": "a calculated one from the Alexandria database"}, "ground_state": {"method": "r²SCAN", "program": "our DFT code", "energy_above_hull_meV_per_atom": 81, "magnetic_order": "ferromagnetic"}, "notes_on_the_results": {"notes": ["Within 1.5 eV of the Fermi level the density of states, per eV and atom and averaged over about 0.1 eV, is highest (1.98) at −1.35 eV. It stays above half of that from −2.63 to −0.93 eV, which reaches beyond those 1.5 eV. Within 1.5 eV of the Fermi level it is lowest (0.41) at +1.20 eV."]}, "run_times": {"this_property": ["Our DFT code, r²SCAN single point with density of states (6 atoms, 9×9×9 k-mesh, 17×17×17 k-mesh for the density of states, spin-polarised): 69 s on 4 vCPUs (AMD EPYC)."]}}